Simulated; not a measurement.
{"formula": "Th2Hg3Sn3", "space_group": "Pmmm", "property": "electric field gradients and quadrupole couplings", "method": {"name": "r²SCAN", "program": "dft", "known_error": "These runs use's own PAW data, which differ from the ground state's."}, "notes": ["The gradients are for atoms at rest. Vzz is the tensor's principal value of largest size. A coupling is the size of eQVzz/h, for the isotope's tabulated quadrupole moment Q (Stone, IAEA, INDC(NDS)-0833, 2021). A site's number counts its element's sites in the structure's order.", "Spin–orbit coupling is left out, which can move the gradients at and beside Th, Hg and Sn. In our tests it moved some heavy elements' by next to nothing, and Bi's in Bi₂Se₃ by over half."], "caution": "Some of these results are doubtful; see the notes after them.", "values": {"sites": {"Th": {"Vzz_1e21_V_per_m2": 2.03, "asymmetry": 0.03, "isotope": "229Th", "quadrupole_coupling_size_MHz": 153, "highest_NQR_line_MHz": 45.8}, "Hg1": {"Vzz_1e21_V_per_m2": 11.7, "asymmetry": 0.44, "Vzz_axis": "along a", "isotope": "201Hg", "quadrupole_coupling_size_MHz": 110, "highest_NQR_line_MHz": 56.6}, "Hg2": {"Vzz_1e21_V_per_m2": 14.7, "asymmetry": 0.21, "Vzz_axis": "along c", "isotope": "201Hg", "quadrupole_coupling_size_MHz": 138, "highest_NQR_line_MHz": 69.4}, "Sn1": {"Vzz_1e21_V_per_m2": 32.8, "asymmetry": 0.06}, "Sn2": {"Vzz_1e21_V_per_m2": 30.2, "asymmetry": 0.27}, "Sn3": {"Vzz_1e21_V_per_m2": 25.8, "asymmetry": 0.21}}}, "structure": {"cell": {"a": 4.71, "b": 4.801, "c": 9.208}, "sites": [["Th", "2q", 0, 0, 0.2544], ["Hg", "1e", 0, 0.5, 0], ["Hg", "2t", 0.5, 0.5, 0.2417], ["Sn", "1b", 0.5, 0, 0], ["Sn", "1d", 0.5, 0, 0.5], ["Sn", "1g", 0, 0.5, 0.5]], "relaxed_in": "r²SCAN", "starting_structure": "a calculated one from the Open Quantum Materials Database"}, "ground_state": {"method": "r²SCAN", "program": "dft", "energy_above_hull_meV_per_atom": 7, "magnetic_order": "none"}, "notes_on_the_results": {"notes": ["At Th, Sn1, Sn2 and Sn3, a coarser mesh of k-points may change the gradient by up to a quarter, or by 0.04 × 10²¹ V/m² where it is small.", "We haven't compared a gradient at Th, Hg1 and Hg2 with measurement, so the known error doesn't cover it."]}, "run_times": {"this_property": ["r²SCAN single point with electric field gradients (8 atoms, 1,960 k-points): 2.2 min on 4 vCPUs (Intel Xeon).", "r²SCAN single point with electric field gradients on a coarser k-mesh as a check (8 atoms, 900 k-points): 63 s on 4 vCPUs (Intel Xeon).", "Together these used 13 vCPU-minutes."]}}